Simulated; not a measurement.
{"formula": "Sr2Mn2O5", "space_group": "Ima2", "property": "effective masses", "method": {"name": "r²SCAN+U without spin–orbit coupling or phonons, as the bare bands' conductivity masses, averaged over each edge's carriers at 300 K", "program": "The DFT code and BoltzTraP2 26.3.1", "known_error": "We have no test on magnets, whose masses depend strongly on the functional and the U."}, "notes": ["A carrier's mass is the harmonic mean over directions.", "The distance to the next band is the least at one k-point, among the states within 0.1 eV of the edge.", "The masses are averaged over magnetic domains.", "A density-of-states mass is that of one band with both spins which would hold as many carriers.", "The moments are held in their order, which a real crystal may have lost at 300 K. Another order, even of nearly the same energy, can halve or double a heavy mass.", "These masses can depend strongly on the U, and with the same U two codes differed by a quarter in one of our tests. Real carriers in such a crystal may hop as small polarons, which are left out.", "Coordinates of k are in the reciprocal axes of the conventional cell.", "The remaining notes are on the crystal's structure and ground state.", "In our tests on oxides, the gap in r²SCAN with a U missed measured ones by 0.5 eV on average, and was about as often too wide as too narrow.", "r²SCAN+U can choose the wrong magnetic order, or give one to a crystal that really has none."], "caution": "Some of these results are doubtful; see the notes after them.", "values": {"electron_mass_mₑ": 1.6, "electron_masses_by_direction_mₑ": {"along c": 0.7, "along b": 2.5, "along a": 39}, "electron_density_of_states_mass_mₑ": 1.9, "effective_density_of_conduction_states_at_300_K_per_cm3": 6.6e+19, "conduction_bottom_at": "zone-boundary point k = (1, 0, 0)", "distance_to_the_next_conduction_band_of_its_spin_eV": 0.1, "distance_to_the_conduction_bottom_of_the_other_spin_eV": 0.13, "hole_mass_mₑ": 2.3, "hole_masses_by_direction_mₑ": {"along a": 1.2, "along c": 3.1, "along b": 6.4}, "hole_density_of_states_mass_mₑ": 1.8, "effective_density_of_valence_states_at_300_K_per_cm3": 6.3e+19, "valence_top_at": "zone-boundary point k = (0.5, 0.5, 0)", "distance_to_the_next_valence_band_of_its_spin_eV": 0.05, "distance_to_the_valence_top_of_the_other_spin_eV": 0.72}, "structure": {"cell": {"a": 16.748, "b": 5.357, "c": 5.366}, "sites": [["Sr", "8c", 0.1107, 0.0049, 0], ["Mn", "4a", 0, 0, 0.4989], ["Mn", "4b", 0.25, 0.564, 0.9584], ["O", "4b", 0.25, 0.5951, 0.6061], ["O", "8c", 0.0007, 0.7494, 0.748], ["O", "8c", 0.1415, 0.0067, 0.5043]], "relaxed_in": "r²SCAN+U (U = 1.7 eV on Mn)", "starting_structure": "a calculated one from the Materials Project"}, "ground_state": {"method": "r²SCAN+U", "program": "dft", "energy_above_hull_meV_per_atom": 50, "magnetic_order": "ferrimagnetic"}, "notes_on_the_results": {"notes": ["The gap of these bands, 0.87 eV, is well under HSE06's, 2.05, but HSE06 can overstate the gaps of such compounds, so either may be the nearer.", "The remaining notes are on the crystal's structure and ground state.", "The crystal lies 50 meV per atom above another structure of this formula, a measured one (COD 1001352) in space group Pbam.", "In its magnetic order, a distortion shifts atoms by up to 0.03 Å, which is averaged out in the structure that is given."]}, "run_times": {"this_property": ["r²SCAN+U single point with band energies, 5 runs (18 atoms, 392 k-points, spin-polarised): from 56 s (bands at 66 k-points) to 2.6 min (bands at 320 k-points) on 16 vCPUs (AMD EPYC), summing to 9.4 min.", "BoltzTraP2, band interpolation and Boltzmann transport (18 atoms, 7 bands, 579 irreducible k-points): 8 s on 4 vCPUs (AMD EPYC).", "Together these used 2.5 vCPU-hours."]}}